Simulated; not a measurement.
{"formula": "Y4CoAu3", "space_group": "P4/mmm", "property": "plasma frequency and Fermi velocity", "method": {"name": "r²SCAN", "program": "The DFT code and BoltzTraP2 26.3.1", "known_error": "In our tests on 28 metals, its plasma frequencies missed the measured ones by 13% in the median and were mostly too high, most of all in the magnets Fe and FeSn, at 1.7 and 2.6 times the measured."}, "notes": ["BoltzTraP2 interpolated the bands from 300 irreducible k-points. The sums over the Fermi surface are at 300 K, without spin–orbit coupling. The plasma frequency is Drude's, unscreened. All electrons are taken to have one mean free path λ, which isn't calculated. Correlations that make electrons heavier are left out.", "These are the figures of the magnetic order that is given, and can change much with that order.", "The remaining notes are on the crystal's structure and ground state.", "r²SCAN puts the magnetic metals Cr, Fe and Co too low in energy beside many of their compounds, so one that has been made can seem unstable, most of all where that element is among its competing phases.", "r²SCAN can give a metal moments that are too large, or that the real one lacks, and can choose the wrong order."], "values": {"plasma_frequency_eV": 4.63, "rms_fermi_velocity_1e5_m_per_s": 5.87, "resistivity_times_mean_free_path_1e-16_ohm_m2": 14.2, "lowest_plasma_frequency_eV": 3.97, "highest_plasma_frequency_eV": 4.93, "resistivity_times_mean_free_path_along_best_axis_1e-16_ohm_m2": 12.4, "resistivity_times_mean_free_path_along_worst_axis_1e-16_ohm_m2": 20.2, "spin_polarisation_of_current_percent": 23}, "structure": {"cell": {"a": 3.541, "c": 14.195}, "sites": [["Y", "2g", 0, 0, 0.1163], ["Y", "2g", 0, 0, 0.372], ["Co", "1c", 0.5, 0.5, 0], ["Au", "1d", 0.5, 0.5, 0.5], ["Au", "2h", 0.5, 0.5, 0.2434]], "relaxed_in": "r²SCAN", "starting_structure": "a calculated one from the Alexandria database"}, "ground_state": {"method": "r²SCAN", "program": "dft", "energy_above_hull_meV_per_atom": 46, "magnetic_order": "ferromagnetic"}, "notes_on_the_results": {"notes": ["The plasma frequency is 4.93 eV in the ab plane and 3.97 along c, with a root mean square of 4.63.", "The resistivity times λ is 12.4 × 10⁻¹⁶ Ω m² in the ab plane and 20.2 along c, with a harmonic mean of 14.2.", "The mean plasma frequency is 3.64 eV for the majority spin and 2.87 eV for the minority spin, which add in squares. In these sums the two spins have 0.30 and 0.23 states per eV and atom, with root-mean-square velocities of 6.14 and 5.49 × 10⁵ m/s. With one relaxation time, the current's spin polarisation is 23%, in favour of the majority spin."]}, "run_times": {"this_property": ["r²SCAN single point with band energies, 5 runs (8 atoms, 784 k-points, spin-polarised): from 19 s (bands at 56 k-points) to 33 s (bands at 320 k-points) on 16 vCPUs (AMD EPYC), summing to 2.2 min.", "BoltzTraP2, band interpolation and Boltzmann transport, 3 runs (8 atoms, 14 bands): from 12 s (56 irreducible k-points) to 13 s (300 irreducible k-points) on 4 vCPUs (AMD EPYC), summing to 37 s.", "Together these used 37 vCPU-minutes."]}}